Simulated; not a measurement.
{"series": "on several surfaces: MoOCl₄ dissociates at its bond to Cl", "what_changes": "the surface", "about": "These values are gathered from the members' own records, and the series may have further members that aren't given here. A pair of members is compared in the methods that have both. The methods disagree on it if two put it in opposite orders, each by more than any stated margin, and it's otherwise too close to tell if one is within that margin. Signs are counted likewise. A percentage is null where the mean size is within the margin. Agreement between methods doesn't show that they're right.", "quantities": [{"quantity": "the barrier from the lowest earlier minimum on the surface to the saddle, in eV", "methods_and_checks": [{"for": ["bare Al(111)", "bare Cu(111)", "bare Ir(111)", "bare Mo(110)", "bare Pt(111)", "bare Rh(111)", "bare Ru(0001)", "bare Ta(110)", "bare W(110)"], "about": "Plane-wave PAW DFT on slabs in the DFT code, with no zero-point terms. A learned potential proposed the structures, r²SCAN+rVV10 converged them, and any other method is a single point on those. This sort of step missed our check against measurements. Against 10 barriers from the gas to the dissociation of H₂, CH₄ and NH₃ on elemental metals, derived from experiments, r²SCAN+rVV10 was off by 0.34 eV on average (55% of their mean size), and too low in 9. Of 24 differences over 0.3 eV between those cases, r²SCAN+rVV10 had the right sign in 24, and was off by 0.26 eV (35%) on average. Most of the references are for a rigid face, where ours relaxes. That of H₂ on Ru is on the way in from the gas, where ours is a later saddle. No precursor was checked. RPBE has no dispersion term, so can put a state that dispersion binds, as it does a large adsorbed molecule, far too high. The methods' agreement is therefore also counted without it."}, {"for": ["bare Co(0001)"], "about": "Plane-wave PAW DFT on slabs in the DFT code, with no zero-point terms. A learned potential proposed the structures, r²SCAN+rVV10 converged them, and any other method is a single point on those. This sort of step missed our check against measurements. Against 10 barriers from the gas to the dissociation of H₂, CH₄ and NH₃ on elemental metals, derived from experiments, r²SCAN+rVV10 was off by 0.34 eV on average (55% of their mean size), and too low in 9. Of 24 differences over 0.3 eV between those cases, r²SCAN+rVV10 had the right sign in 24, and was off by 0.26 eV (35%) on average. Most of the references are for a rigid face, where ours relaxes. That of H₂ on Ru is on the way in from the gas, where ours is a later saddle. No precursor was checked. The methods' agreement is therefore also counted without them."}], "members": [{"member": "bare Al(111)", "note": "Its own record lists a doubt. Its saddle is very loose, or another motion's.", "r²SCAN+rVV10": 0.04, "rev-vdW-DF2": 0.04, "RPBE": 0.03}, {"member": "bare Co(0001)", "note": "Its own record lists a doubt.", "r²SCAN+rVV10": 0.12, "rev-vdW-DF2": -0.01, "RPBE": -0.03}, {"member": "bare Cu(111)", "note": "Its own record lists a doubt. Its path starts with one bond already parted, for which no saddle was located.", "r²SCAN+rVV10": 0.01, "rev-vdW-DF2": 0.02, "RPBE": -0.01}, {"member": "bare Ir(111)", "note": "Its own record lists a doubt. Its path starts with one bond already parted, for which no saddle was located.", "r²SCAN+rVV10": 0.02, "rev-vdW-DF2": 0.04, "RPBE": 0.0}, {"member": "bare Mo(110)", "note": "A path with no barrier was found."}, {"member": "bare Pt(111)", "note": "Only a later part of the step has a saddle."}, {"member": "bare Rh(111)", "note": "A path with no barrier was found."}, {"member": "bare Ru(0001)", "note": "A path with no barrier was found."}, {"member": "bare Ta(110)", "note": "A path with no barrier was found."}, {"member": "bare W(110)", "note": "A path with no barrier was found."}], "agreement": {"margin": 0.03, "rev-vdW-DF2 against r²SCAN+rVV10": {"on_each_member's_sign": {"agree": 1, "disagree": 0, "too_close_to_tell": 3}, "on_each_pair's_order": {"agree": 0, "disagree": 2, "too_close_to_tell": 4}, "mean_difference": -0.025, "mean_absolute_difference_as_percent_of_the_mean_size": 84.2, "mean_absolute_difference_in_changes_between_members_as_percent_of_their_mean_size": 131.4}, "RPBE against r²SCAN+rVV10": {"on_each_member's_sign": {"agree": 0, "disagree": 0, "too_close_to_tell": 4}, "on_each_pair's_order": {"agree": 0, "disagree": 1, "too_close_to_tell": 5}, "mean_difference": -0.05, "mean_absolute_difference_as_percent_of_the_mean_size": 105.3, "mean_absolute_difference_in_changes_between_members_as_percent_of_their_mean_size": 120.0}}}, {"quantity": "the largest rise on the whole way from the reactants to the products, any desorption included, in eV", "methods_and_checks": [{"for": ["bare Al(111)", "bare Cu(111)", "bare Ir(111)", "bare Mo(110)", "bare Pt(111)", "bare Rh(111)", "bare Ru(0001)", "bare Ta(110)", "bare W(110)"], "about": "Plane-wave PAW DFT on slabs in the DFT code, with no zero-point terms. A learned potential proposed the structures, r²SCAN+rVV10 converged them, and any other method is a single point on those. This sort of step missed our check against measurements. Against 10 barriers from the gas to the dissociation of H₂, CH₄ and NH₃ on elemental metals, derived from experiments, r²SCAN+rVV10 was off by 0.34 eV on average (55% of their mean size), and too low in 9. Of 24 differences over 0.3 eV between those cases, r²SCAN+rVV10 had the right sign in 24, and was off by 0.26 eV (35%) on average. Most of the references are for a rigid face, where ours relaxes. That of H₂ on Ru is on the way in from the gas, where ours is a later saddle. No precursor was checked. RPBE has no dispersion term, so can put a state that dispersion binds, as it does a large adsorbed molecule, far too high. The methods' agreement is therefore also counted without it."}, {"for": ["bare Co(0001)"], "about": "Plane-wave PAW DFT on slabs in the DFT code, with no zero-point terms. A learned potential proposed the structures, r²SCAN+rVV10 converged them, and any other method is a single point on those. This sort of step missed our check against measurements. Against 10 barriers from the gas to the dissociation of H₂, CH₄ and NH₃ on elemental metals, derived from experiments, r²SCAN+rVV10 was off by 0.34 eV on average (55% of their mean size), and too low in 9. Of 24 differences over 0.3 eV between those cases, r²SCAN+rVV10 had the right sign in 24, and was off by 0.26 eV (35%) on average. Most of the references are for a rigid face, where ours relaxes. That of H₂ on Ru is on the way in from the gas, where ours is a later saddle. No precursor was checked. The methods' agreement is therefore also counted without them."}], "members": [{"member": "bare Al(111)", "note": "Its own record lists a doubt. Its saddle is very loose, or another motion's.", "r²SCAN+rVV10": 0.04, "rev-vdW-DF2": 0.04, "RPBE": 0.03}, {"member": "bare Co(0001)", "note": "Its own record lists a doubt.", "r²SCAN+rVV10": 0.12, "rev-vdW-DF2": 0.0, "RPBE": 0.0}, {"member": "bare Cu(111)", "note": "Its own record lists a doubt. Its path starts with one bond already parted, for which no saddle was located.", "r²SCAN+rVV10": 0.01, "rev-vdW-DF2": 0.02, "RPBE": -0.01}, {"member": "bare Ir(111)", "note": "Its own record lists a doubt. Its path starts with one bond already parted, for which no saddle was located.", "r²SCAN+rVV10": 0.02, "rev-vdW-DF2": 0.04, "RPBE": 0.0}, {"member": "bare Mo(110)", "note": "No saddle was found. Its own record lists a doubt.", "r²SCAN+rVV10": 0.0}, {"member": "bare Pt(111)", "note": "Only a later part of the step has a saddle."}, {"member": "bare Rh(111)", "note": "A path with no barrier was found. The rise from the adsorbed complex is unknown."}, {"member": "bare Ru(0001)", "note": "No saddle was found. Its own record lists a doubt.", "r²SCAN+rVV10": 0.0}, {"member": "bare Ta(110)", "note": "No saddle was found. Its own record lists a doubt.", "r²SCAN+rVV10": 0.0}, {"member": "bare W(110)", "note": "No saddle was found. Its own record lists a doubt.", "r²SCAN+rVV10": 0.0}], "agreement": {"margin": 0.03, "rev-vdW-DF2 against r²SCAN+rVV10": {"on_each_member's_sign": {"agree": 1, "disagree": 0, "too_close_to_tell": 3}, "on_each_pair's_order": {"agree": 0, "disagree": 2, "too_close_to_tell": 4}, "mean_difference": -0.0225, "mean_absolute_difference_as_percent_of_the_mean_size": 78.9, "mean_absolute_difference_in_changes_between_members_as_percent_of_their_mean_size": 122.9}, "RPBE against r²SCAN+rVV10": {"on_each_member's_sign": {"agree": 0, "disagree": 0, "too_close_to_tell": 4}, "on_each_pair's_order": {"agree": 0, "disagree": 0, "too_close_to_tell": 6}, "mean_difference": -0.0425, "mean_absolute_difference_as_percent_of_the_mean_size": 89.5, "mean_absolute_difference_in_changes_between_members_as_percent_of_their_mean_size": 94.3}}}, {"quantity": "the saddle's energy from the gas, in eV", "methods_and_checks": [{"for": ["bare Al(111)", "bare Cu(111)", "bare Ir(111)", "bare Mo(110)", "bare Pt(111)", "bare Rh(111)", "bare Ru(0001)", "bare Ta(110)", "bare W(110)"], "about": "Plane-wave PAW DFT on slabs in the DFT code, with no zero-point terms. A learned potential proposed the structures, r²SCAN+rVV10 converged them, and any other method is a single point on those. This sort of step missed our check against measurements. Against 10 barriers from the gas to the dissociation of H₂, CH₄ and NH₃ on elemental metals, derived from experiments, r²SCAN+rVV10 was off by 0.34 eV on average (55% of their mean size), and too low in 9. Of 24 differences over 0.3 eV between those cases, r²SCAN+rVV10 had the right sign in 24, and was off by 0.26 eV (35%) on average. Most of the references are for a rigid face, where ours relaxes. That of H₂ on Ru is on the way in from the gas, where ours is a later saddle. No precursor was checked. RPBE has no dispersion term, so can put a state that dispersion binds, as it does a large adsorbed molecule, far too high. The methods' agreement is therefore also counted without it."}, {"for": ["bare Co(0001)"], "about": "Plane-wave PAW DFT on slabs in the DFT code, with no zero-point terms. A learned potential proposed the structures, r²SCAN+rVV10 converged them, and any other method is a single point on those. This sort of step missed our check against measurements. Against 10 barriers from the gas to the dissociation of H₂, CH₄ and NH₃ on elemental metals, derived from experiments, r²SCAN+rVV10 was off by 0.34 eV on average (55% of their mean size), and too low in 9. Of 24 differences over 0.3 eV between those cases, r²SCAN+rVV10 had the right sign in 24, and was off by 0.26 eV (35%) on average. Most of the references are for a rigid face, where ours relaxes. That of H₂ on Ru is on the way in from the gas, where ours is a later saddle. No precursor was checked. The methods' agreement is therefore also counted without them."}], "members": [{"member": "bare Al(111)", "note": "Its own record lists a doubt. Its saddle is very loose, or another motion's.", "r²SCAN+rVV10": -3.3, "rev-vdW-DF2": -3.17, "RPBE": -1.67}, {"member": "bare Co(0001)", "note": "Its own record lists a doubt.", "r²SCAN+rVV10": -4.21, "rev-vdW-DF2": -3.5, "RPBE": -1.34}, {"member": "bare Cu(111)", "note": "Its own record lists a doubt. Its path starts with one bond already parted, for which no saddle was located.", "r²SCAN+rVV10": -3.09, "rev-vdW-DF2": -2.13, "RPBE": -0.39}, {"member": "bare Ir(111)", "note": "Its own record lists a doubt. Its path starts with one bond already parted, for which no saddle was located.", "r²SCAN+rVV10": -3.41, "rev-vdW-DF2": -2.73, "RPBE": -0.67}, {"member": "bare Mo(110)", "note": "A path with no barrier was found."}, {"member": "bare Pt(111)", "note": "Only a later part of the step has a saddle."}, {"member": "bare Rh(111)", "note": "A path with no barrier was found."}, {"member": "bare Ru(0001)", "note": "A path with no barrier was found."}, {"member": "bare Ta(110)", "note": "A path with no barrier was found."}, {"member": "bare W(110)", "note": "A path with no barrier was found."}], "agreement": {"margin": 0.03, "rev-vdW-DF2 against r²SCAN+rVV10": {"on_each_member's_sign": {"agree": 4, "disagree": 0}, "on_each_pair's_order": {"agree": 5, "disagree": 1}, "mean_difference": 0.62, "mean_absolute_difference_as_percent_of_the_mean_size": 17.7, "mean_absolute_difference_in_changes_between_members_as_percent_of_their_mean_size": 72.6}, "RPBE against r²SCAN+rVV10": {"on_each_member's_sign": {"agree": 4, "disagree": 0}, "on_each_pair's_order": {"agree": 4, "disagree": 2}, "mean_difference": 2.48, "mean_absolute_difference_as_percent_of_the_mean_size": 70.9, "mean_absolute_difference_in_changes_between_members_as_percent_of_their_mean_size": 108.4}}}, {"quantity": "the adsorption energy, in eV", "methods_and_checks": [{"for": ["bare Al(111)", "bare Pt(111)", "bare Rh(111)"], "about": "Plane-wave PAW DFT on slabs in the DFT code, with no zero-point terms. A learned potential proposed the structures, r²SCAN+rVV10 converged them, and any other method is a single point on those. This sort of step missed our check against measurements. Against 10 barriers from the gas to the dissociation of H₂, CH₄ and NH₃ on elemental metals, derived from experiments, r²SCAN+rVV10 was off by 0.34 eV on average (55% of their mean size), and too low in 9. Of 24 differences over 0.3 eV between those cases, r²SCAN+rVV10 had the right sign in 24, and was off by 0.26 eV (35%) on average. Most of the references are for a rigid face, where ours relaxes. That of H₂ on Ru is on the way in from the gas, where ours is a later saddle. No precursor was checked. RPBE has no dispersion term, so can put a state that dispersion binds, as it does a large adsorbed molecule, far too high. The methods' agreement is therefore also counted without it."}, {"for": ["bare Co(0001)"], "about": "Plane-wave PAW DFT on slabs in the DFT code, with no zero-point terms. A learned potential proposed the structures, r²SCAN+rVV10 converged them, and any other method is a single point on those. This sort of step missed our check against measurements. Against 10 barriers from the gas to the dissociation of H₂, CH₄ and NH₃ on elemental metals, derived from experiments, r²SCAN+rVV10 was off by 0.34 eV on average (55% of their mean size), and too low in 9. Of 24 differences over 0.3 eV between those cases, r²SCAN+rVV10 had the right sign in 24, and was off by 0.26 eV (35%) on average. Most of the references are for a rigid face, where ours relaxes. That of H₂ on Ru is on the way in from the gas, where ours is a later saddle. No precursor was checked. The methods' agreement is therefore also counted without them."}], "members": [{"member": "bare Al(111)", "note": "Its own record lists a doubt.", "r²SCAN+rVV10": -3.34, "rev-vdW-DF2": -3.21, "RPBE": -1.71}, {"member": "bare Co(0001)", "note": "Its own record lists a doubt.", "r²SCAN+rVV10": -4.33, "rev-vdW-DF2": -3.49, "RPBE": -1.31}, {"member": "bare Pt(111)", "note": "Its own record lists a doubt. Its path starts with one bond already parted, for which no saddle was located. Its barrier is out of a deeper well, in which a bond has already changed.", "r²SCAN+rVV10": -2.57, "rev-vdW-DF2": -1.79, "RPBE": 0.22}, {"member": "bare Rh(111)", "note": "Its own record lists a doubt.", "r²SCAN+rVV10": -4.07, "rev-vdW-DF2": -3.28, "RPBE": -1.09}], "agreement": {"margin": 0.03, "rev-vdW-DF2 against r²SCAN+rVV10": {"on_each_member's_sign": {"agree": 4, "disagree": 0}, "on_each_pair's_order": {"agree": 6, "disagree": 0}, "mean_difference": 0.635, "mean_absolute_difference_as_percent_of_the_mean_size": 17.7, "mean_absolute_difference_in_changes_between_members_as_percent_of_their_mean_size": 35.6}, "RPBE against r²SCAN+rVV10": {"on_each_member's_sign": {"agree": 3, "disagree": 1}, "on_each_pair's_order": {"agree": 4, "disagree": 2}, "mean_difference": 2.6, "mean_absolute_difference_as_percent_of_the_mean_size": 72.8, "mean_absolute_difference_in_changes_between_members_as_percent_of_their_mean_size": 72.5}}}, {"quantity": "the reaction energy, in eV", "methods_and_checks": [{"for": ["bare Al(111)", "bare Cu(111)", "bare Ir(111)", "bare Mo(110)", "bare Pt(111)", "bare Rh(111)", "bare Ru(0001)", "bare Ta(110)", "bare W(110)"], "about": "Plane-wave PAW DFT on slabs in the DFT code, with no zero-point terms. A learned potential proposed the structures, r²SCAN+rVV10 converged them, and any other method is a single point on those. This sort of step missed our check against measurements. Against 10 barriers from the gas to the dissociation of H₂, CH₄ and NH₃ on elemental metals, derived from experiments, r²SCAN+rVV10 was off by 0.34 eV on average (55% of their mean size), and too low in 9. Of 24 differences over 0.3 eV between those cases, r²SCAN+rVV10 had the right sign in 24, and was off by 0.26 eV (35%) on average. Most of the references are for a rigid face, where ours relaxes. That of H₂ on Ru is on the way in from the gas, where ours is a later saddle. No precursor was checked. RPBE has no dispersion term, so can put a state that dispersion binds, as it does a large adsorbed molecule, far too high. The methods' agreement is therefore also counted without it."}, {"for": ["bare Co(0001)"], "about": "Plane-wave PAW DFT on slabs in the DFT code, with no zero-point terms. A learned potential proposed the structures, r²SCAN+rVV10 converged them, and any other method is a single point on those. This sort of step missed our check against measurements. Against 10 barriers from the gas to the dissociation of H₂, CH₄ and NH₃ on elemental metals, derived from experiments, r²SCAN+rVV10 was off by 0.34 eV on average (55% of their mean size), and too low in 9. Of 24 differences over 0.3 eV between those cases, r²SCAN+rVV10 had the right sign in 24, and was off by 0.26 eV (35%) on average. Most of the references are for a rigid face, where ours relaxes. That of H₂ on Ru is on the way in from the gas, where ours is a later saddle. No precursor was checked. The methods' agreement is therefore also counted without them."}], "members": [{"member": "bare Al(111)", "note": "Its own record lists a doubt.", "r²SCAN+rVV10": -3.52, "rev-vdW-DF2": -3.37, "RPBE": -1.92}, {"member": "bare Co(0001)", "note": "Its own record lists a doubt.", "r²SCAN+rVV10": -4.78, "rev-vdW-DF2": -4.03, "RPBE": -1.62}, {"member": "bare Cu(111)", "note": "Its own record lists a doubt.", "r²SCAN+rVV10": -3.34, "rev-vdW-DF2": -2.32, "RPBE": -0.5}, {"member": "bare Ir(111)", "note": "Its own record lists a doubt.", "r²SCAN+rVV10": -3.83, "rev-vdW-DF2": -3.07, "RPBE": -0.97}, {"member": "bare Mo(110)", "note": "Its own record lists a doubt.", "r²SCAN+rVV10": -7.73, "rev-vdW-DF2": -7.04, "RPBE": -4.85}, {"member": "bare Pt(111)", "note": "Its own record lists a doubt. Its barrier is out of a deeper well, in which a bond has already changed.", "r²SCAN+rVV10": -2.96, "rev-vdW-DF2": -2.17, "RPBE": -0.34}, {"member": "bare Rh(111)", "note": "Its own record lists a doubt.", "r²SCAN+rVV10": -4.71, "rev-vdW-DF2": -3.98, "RPBE": -1.76}, {"member": "bare Ru(0001)", "note": "Its own record lists a doubt.", "r²SCAN+rVV10": -5.84, "rev-vdW-DF2": -5.06, "RPBE": -2.65}, {"member": "bare Ta(110)", "note": "Other bonds changed too, so its value isn't this step's."}, {"member": "bare W(110)", "note": "Its own record lists a doubt.", "r²SCAN+rVV10": -7.41, "rev-vdW-DF2": -6.62, "RPBE": -4.39}], "agreement": {"margin": 0.03, "rev-vdW-DF2 against r²SCAN+rVV10": {"on_each_member's_sign": {"agree": 9, "disagree": 0}, "on_each_pair's_order": {"agree": 35, "disagree": 1}, "mean_difference": 0.718, "mean_absolute_difference_as_percent_of_the_mean_size": 14.6, "mean_absolute_difference_in_changes_between_members_as_percent_of_their_mean_size": 10.7}, "RPBE against r²SCAN+rVV10": {"on_each_member's_sign": {"agree": 9, "disagree": 0}, "on_each_pair's_order": {"agree": 32, "disagree": 4}, "mean_difference": 2.79, "mean_absolute_difference_as_percent_of_the_mean_size": 56.9, "mean_absolute_difference_in_changes_between_members_as_percent_of_their_mean_size": 22.9}}}]}